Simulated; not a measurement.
{"formula": "Na3Ca3IO8", "space_group": "R-3m", "property": "refractive index and optical absorption", "method": {"name": "r²SCAN by independent particles, moved to HSE06's gap, without excitons, local fields, phonons or spin–orbit coupling", "program": "dft", "known_error": "In our tests on 54 crystals with direct gaps over 1.2 eV, it missed the refractive index measured below the gap by 3% on average, while Abbe numbers were about a quarter too high, and absorption near the edge was often only half the measured."}, "notes": ["If p, d or f levels of I form a band edge, spin–orbit coupling mixes them, which can brighten a weak or forbidden transition, though not one that parity forbids.", "The onsets share the error of HSE06's gap. In our tests on 150 semiconductors to which it gave 1 to 4 eV, HSE06 missed the measured gap by 0.3 eV on average, and was up to about 1 eV too narrow in ionic ones.", "The remaining notes are on the crystal's structure and ground state.", "The gap in r²SCAN is typically 20 to 30% too narrow, by our tests."], "values": {"refractive_index_at_long_wavelengths": 1.7, "electronic_permittivity": 2.88, "refractive_index_at_589_nm": 1.73, "refractive_index_at_589_nm_by_polarisation": {"across c": 1.74, "along c": 1.71}, "birefringence_at_long_wavelengths": 0.037, "birefringence_at_589_nm": 0.035, "abbe_number": null, "onset_of_direct_absorption_at_1_per_μm_eV": 2.73, "onset_above_band_gap_eV": 0.17, "onset_of_direct_absorption_at_10_per_μm_eV": 5.93, "direct_absorption_at_589_nm_per_μm": 0, "efficiency_of_an_ideal_solar_cell_0.5_μm_thick_by_direct_absorption_percent": 7.4}, "structure": {"cell": {"a": 6.767, "c": 16.332}, "sites": [["Na", "9d", 0.5, 0, 0.5], ["Ca", "9e", 0.5, 0, 0], ["I", "3a", 0, 0, 0], ["O", "6c", 0, 0, 0.2632], ["O", "18h", 0.1331, 0.8669, 0.0661]], "relaxed_in": "r²SCAN", "starting_structure": "a calculated one from the Alexandria database"}, "ground_state": {"method": "r²SCAN", "program": "dft", "energy_above_hull_meV_per_atom": 61, "magnetic_order": "none"}, "notes_on_the_results": {"notes": ["Every transition is moved up by 1.08 eV, which makes the least direct gap 2.57 eV, as in HSE06. That is also its band gap.", "The transition across r²SCAN's least direct gap, at Γ, is weak: its Kane energy 2|p|²/m is 0.18 eV, as a mean over polarisations (0.27 across c and 0.00 along c). That is summed over the 2 transitions within about 0.03 eV of the lowest. The first transition at that point whose mean Kane energy is 1 eV or more lies 2.41 eV higher.", "The polarisations' onsets lie close together: their spread, from where one reaches 1 per μm to where all do, is 0.07 eV.", "Up to 10 eV, the mean ε₂, smoothed by 0.1 eV, has peaks of 0.18 at 3.0 eV, 1.0 at 6.3 eV and 1.6 at 7.8 eV.", "The mean index rises by 0.0463 from 656 to 486 nm, for an Abbe number of 15.8, which doesn't count, since the crystal absorbs at or near those wavelengths.", "Sunlight (AM1.5G) offers 5.4 mA/cm² above the band gap of 2.57 eV, of which a film 500 nm thick on a mirror, with no reflection at its front, absorbs 3.6. With only the radiative loss of a perfect absorber with that gap, a film's efficiency would be 7.4%."]}, "run_times": {"this_property": ["HSE06 single point (15 atoms, 4×4×4 k-mesh): 18 s on 16 vCPUs (Intel Xeon).", "r²SCAN single point with independent-particle optics (15 atoms, 80 k-points, 123 bands, k·p interpolation between the k-points): 66 s on 4 vCPUs (Intel Xeon).", "r²SCAN single point with independent-particle optics (15 atoms, 80 k-points, 1 k-point for the optics, 35 empty bands): 19 s on 4 vCPUs (Intel Xeon).", "Together these used 10 vCPU-minutes."]}}